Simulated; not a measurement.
{"formula": "LaMgSn", "space_group": "P4/nmm", "property": "plasma frequency and Fermi velocity", "method": {"name": "r²SCAN", "program": "The DFT code and BoltzTraP2 26.3.1", "known_error": "In our tests on 28 metals, its plasma frequencies missed the measured ones by 13% in the median and were mostly too high, most of all in the magnets Fe and FeSn, at 1.7 and 2.6 times the measured."}, "notes": ["BoltzTraP2 interpolated the bands from 292 irreducible k-points. The sums over the Fermi surface are at 300 K, without spin–orbit coupling. The plasma frequency is Drude's, unscreened. All electrons are taken to have one mean free path λ, which isn't calculated. Correlations that make electrons heavier are left out.", "These are the figures of the magnetic order that is given, and can change much with that order.", "The remaining notes are on the crystal's structure and ground state.", "r²SCAN can give a metal moments that are too large, or that the real one lacks, and can choose the wrong order."], "values": {"plasma_frequency_eV": 1.96, "rms_fermi_velocity_1e5_m_per_s": 3.44, "resistivity_times_mean_free_path_1e-16_ohm_m2": 47.4, "lowest_plasma_frequency_eV": 1.91, "highest_plasma_frequency_eV": 1.99, "resistivity_times_mean_free_path_along_best_axis_1e-16_ohm_m2": 44.7, "resistivity_times_mean_free_path_along_worst_axis_1e-16_ohm_m2": 53.8, "spin_polarisation_of_current_percent": 40}, "structure": {"origin_choice": 2, "cell": {"a": 4.581, "c": 8.151}, "sites": [["La", "2c", 0.25, 0.25, 0.3506], ["Mg", "2a", 0.75, 0.25, 0], ["Sn", "2c", 0.25, 0.25, 0.7683]], "relaxed_in": "r²SCAN", "starting_structure": "a calculated one from the Alexandria database"}, "ground_state": {"method": "r²SCAN", "program": "dft", "energy_above_hull_meV_per_atom": 16, "magnetic_order": "ferromagnetic"}, "notes_on_the_results": {"notes": ["The plasma frequency is 1.99 eV in the ab plane and 1.91 along c, with a root mean square of 1.96.", "The resistivity times λ is 44.7 × 10⁻¹⁶ Ω m² in the ab plane and 53.8 along c, with a harmonic mean of 47.4.", "The mean plasma frequency is 1.64 eV for the majority spin and 1.08 eV for the minority spin, which add in squares. In these sums the two spins have 0.20 and 0.16 states per eV and atom, with root-mean-square velocities of 3.85 and 2.84 × 10⁵ m/s. With one relaxation time, the current's spin polarisation is 40%, in favour of the majority spin.", "The remaining notes are on the crystal's structure and ground state.", "The crystal lies 16 meV per atom above another structure of this formula, one built by analogy with a form of PrMgSn, in space group I4/mmm."]}, "run_times": {"this_property": ["r²SCAN single point with band energies, 5 runs (6 atoms, 512 k-points, spin-polarised): from 11 s (bands at 50 k-points) to 43 s (bands at 292 k-points) on 16 vCPUs (Intel Xeon), summing to 2.2 min.", "BoltzTraP2, band interpolation and Boltzmann transport, 3 runs (6 atoms): from 4 s (8 bands, 50 irreducible k-points) to 6 s (8 bands, 292 irreducible k-points) on 4 vCPUs (AMD EPYC), summing to 16 s.", "Together these used 37 vCPU-minutes."]}}